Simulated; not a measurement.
{"step": "AlH3(N(CH3)3)* → AlH3* + N(CH3)3*", "covered_by": "dmbd*, 3 in the cell, or 1.9 a nm²", "abbreviations": {"dmbd": "2,3-dimethylbutadiene, C6H10"}, "face": "RuAl(100)", "about": "Part of a network of reactions for the thermal atomic layer deposition of RuAl on itself. The slab was cut from the crystal at rev-vdW-DF2's lattice (a = 2.993 Å), and is 8.8 Å thick, with its lowest 57% of atoms held and Al outermost. In rev-vdW-DF2 it had the lowest surface energy of 8 endings of 5 low-index faces that aren't polar, each in its smallest cell, at chemical potentials midway between those of the film's equilibria with its two neighbouring solids. In rev-vdW-DF2's tests of this slab with Cl, CO and an adatom, a finer k-mesh than the energies' moved an energy of adsorption by up to 0.02 eV (0.9%), a wider cell (where the site was the same) by 0.02 eV (0.9%), and more held layers by 0.02 eV (1.2%), where the percentages are of those energies' mean size.", "method": "Plane-wave PAW DFT in our DFT code. rev-vdW-DF2 made the structures and vibrations, from starts that learned potentials proposed, and r²SCAN+rVV10, optB88-vdW and RPBE are single points on those structures. optB88-vdW is close kin to rev-vdW-DF2, so their agreement shows little. RPBE has no dispersion, so it binds large fragments too weakly, to the slab and to each other. A star marks what is adsorbed. Energies are electronic, with no zero-point energy unless they say so. PET-MAD ran with D3 dispersion. The slab is Al72Ru54, with its lowest 72 atoms held, in a cell of 1.61 nm² by 30 Å, with a dipole correction. Its k-mesh is 2×2 shifted for structures and 3×3 for energies, which are extrapolated from a Gaussian smearing of 0.2 eV. Each energy had a search for lower electronic states. rev-vdW-DF2's also tested for a magnet, and the other methods have spin only where it found one. In a bond or a structure the slab's atoms are marked (s) and the layer's (l), and z is from the slab's highest atom under the layer alone. Atoms count as bonded within 1.22 times the sum of their covalent radii plus 0.1 Å, and hollows of different stacking aren't told apart. Wavenumbers are with the slab held still, so by the reduced mass the stretch of a bond to one of its atoms is too low, by up to about half where that atom is much the lighter. The layer is held still too, so the stretch of a heavy atom's bond to one of its light atoms can be several times too low. The layer's copies are spectators, and whatever the equation names is added to them. Every structure has that same count, which stay whole on the slab but are arranged anew, and its energy is taken against the layer alone, as its own search arranged it, which needn't be the lowest way. What is added can squeeze the spectators into the rest of a small cell, which can cost more than on a wide face at this coverage. Only a metal atom that is added, bare or in a complex, may bond to spectators, and not if one of its ligands is their like. Any other bond to one counts as another species, and so as another step. Whether such a layer would form, or last at a process's temperature, isn't tested here. Each reactant and product is at its lowest found, in a cell of its own with the whole layer. But AlH3(N(CH3)3)* was sought by landing the free molecule, so a lower form may lie behind a barrier. A path may pass through such a form, and the values still count from the given one.", "the_layer_alone_in_rev-vdW-DF2": {"copies_by_their_bonds": {"C to 1 Al (×3)": 2, "C to 1 Al (×2)": 1}}, "search": "The learned potential PET-MAD began 18 scans and 40 guesses with the bonds half made, tried tops in 80 further arrangements of the spectators, and refined the lowest. DFT tried 3 of its lowest paths, and a lower one may exist. Moves between sites, of the spectators too, are taken to be faster than the step.", "known_errors": ["Against 15 barriers of small molecules on Ru, Rh, Ir and NiAl, derived from measurements (three are those of functionals that match molecular beams, one of them RPBE), the mean absolute error was 0.41 eV (46% of the mean size) in rev-vdW-DF2, 0.50 (55%) in r²SCAN+rVV10, 0.35 (39%) in optB88-vdW and 0.16 (18%) in RPBE. On average rev-vdW-DF2 put the 7 from the gas 0.56 eV (77%) too low, the 5 splittings on the surface 0.29 eV (31%) too low and the 3 recombinations 0.28 eV (22%) too high. In rev-vdW-DF2, 29 differences between them of over 0.2 eV (0.87 on average) were 58% off, and 86% had the right sign. So rev-vdW-DF2 missed our pass mark (0.2 eV and 25%, with differences under 50% off and 85% right in sign). RPBE met it. Trends between faces are barely tested. No measured case had a halogen, a precursor or a large ligand, or was on Mo or a silicide.", "In all 26 whole reactions that were checked against tabulated enthalpies (of metal halides, carbonyls and RuO₄), all four methods put the way from the gaseous precursor to the film too far uphill, by a mean 1.6 to 1.9 eV a molecule (47% to 57% of the mean size). Their spread doesn't show this error, and how it's shared among the steps is unknown.", "That check is of clean faces. Among spectators only two values were checked, water's binding among O on Ru and CO's barrier to burning among O on Rh (with 0.44 of a layer, against the measured 0.5), and the mean absolute error was 0.18 eV (20% of the mean size) in rev-vdW-DF2, 0.33 (37%) in r²SCAN+rVV10, 0.18 (21%) in optB88-vdW and 0.27 (30%) in RPBE. These are too few for a pass.", "A lower arrangement may exist. A fragment that is no step's reactant has seldom had such a start.", "Of 161 random states and tops on covered faces, a search twice as long from another seed found one lower by over 0.1 eV for 29 (18%), by 1.12 eV at most, and only a higher one for 25. It found one for 1 of the 2 that had none.", "In 14 random cases with no spin in the narrower cells, VASP's r²SCAN+rVV10 gave the saddles' heights over their two ends within 0.008 eV of this program's on average (1.0% of their mean size), and 0.04 eV at worst."], "outcome": "On the lowest proposed path DFT couldn't converge this step's saddle, so the barrier is only an estimate, which may be too high or too low. The top is no stationary point: DFT relaxed it with its reacting coordinates held where PET-MAD's path was highest, and with springs on any other bond within the adsorbate that was about to part. ", "top_above_the_reactants_eV": {"clean": {"rev-vdW-DF2": 0.75, "r²SCAN+rVV10": 0.89, "optB88-vdW": 0.74, "RPBE": 0.61}}, "top_above_the_free_molecule_eV": {"clean": {"rev-vdW-DF2": -1.35, "r²SCAN+rVV10": -1.44, "optB88-vdW": -1.33, "RPBE": -0.67}}, "entrance": "PET-MAD pressed the molecule through the layer onto the slab and lifted it off in several ways, and DFT relaxed only the highest point of the lowest one or two, with the height of its centre held and springs that keep its bonds from stretching far, which can raise it. A point whose layer then moved by over 0.8 Å is passed over, so the easiest way in may be lower. It lay 5.0 Å from the slab, and at -0.34 eV against the free molecule in rev-vdW-DF2. So no clear barrier over the gas was seen, but the potential may hide one further in. The layer moved by up to 0.3 Å in that relaxation, so a point further in may lie higher.", "in_rev-vdW-DF2": {"apart": {"AlH3(N(CH3)3)*": "Al to 4 Al and 1 Ru; H to 1 Al (×3)"}, "at_the_top": {"bonds_to_the_slab_Å": {"Al1–Al(s)": [2.59, 2.63, 2.65, 2.7], "Al1–Ru(s)": [2.65], "H15–Al(s)": [1.8], "H16–Al(s)": [1.81], "H17–Al(s)": [1.82]}, "own_bonds_Å": {"C2–N6": 1.45, "N6–C7": 1.45, "N6–C11": 1.45, "Al1–H15": 1.76, "Al1–H16": 1.73, "Al1–H17": 1.77}, "bader_charge_e": -0.79, "bader_charges_e": {"Al1": 1.69, "C2": 0.33, "N6": -0.96, "C7": 0.34, "C11": 0.34}, "work_function_eV": {"the_layer_alone": 3.53, "with_it": 3.58}, "wavenumbers_cm-1": "29i 46 56 63 65 78 217 250 266 269 272 284 352 417 420 569 584 722 820 876 1030 1033 1035 1045 1076 1085 1147 1162 1260 1262 1263 1282 1349 1382 1391 1420 1427 1429 1434 1444 1456 1457 2785 2802 2816 2929 2962 2971 2978 3014 3016", "to_the_nearest_spectators_Å": ["H15–H(l) 2.28", "H13–C(l) 2.91", "H13–H(l) 3.17"]}}, "notes": ["Some of the clean face's values are from a cell of another width."], "run_times": ["a search for a fragment's layers with the learned potential PET-MAD (270 atoms): 7,916 s on 16 vCPUs (AMD EPYC).", "anneals by molecular dynamics, and relaxations with a learned potential, and not DFT (174 atoms): 69 s on one shared H100.", "relaxations with a learned potential, and not DFT (174 atoms): 2 s on one shared H100.", "rev-vdW-DF2 relaxation of a slab in our DFT code, 4 runs (174 atoms): 307 to 465 s each on 16 vCPUs (AMD EPYC).", "rev-vdW-DF2 single point on a slab in our DFT code, with a search for lower electronic states, 4 runs (174 to 191 atoms): 79 to 664 s each on 16 vCPUs (AMD EPYC, Intel Xeon).", "a search for a fragment's poses with the learned potential PET-MAD (143 atoms): 1,242 s on 16 vCPUs (AMD EPYC).", "a search for a step's saddles with the learned potential PET-MAD, 2 runs (143 to 191 atoms): 3,221 to 5,269 s each on 16 vCPUs (AMD EPYC).", "a search for a fragment's poses among spectators with the learned potential PET-MAD (191 atoms): 2,839 s on 16 vCPUs (AMD EPYC).", "rev-vdW-DF2 search for a saddle and its ends in our DFT code, with the learned potential PET-MAD choosing the steps (191 atoms): 9,838 s on 16 vCPUs (Intel Xeon).", "r²SCAN+rVV10 single point on a slab in our DFT code, with a search for lower electronic states, 2 runs (174 to 191 atoms): 297 to 1,248 s each on 16 vCPUs (AMD EPYC, Intel Xeon).", "optB88-vdW single point on a slab in our DFT code, with a search for lower electronic states, 2 runs (174 to 191 atoms): 307 to 333 s each on 16 vCPUs (Intel Xeon).", "RPBE single point on a slab in our DFT code, with a search for lower electronic states, 2 runs (174 to 191 atoms): 144 to 162 s each on 16 vCPUs (Intel Xeon).", "rev-vdW-DF2 force constants of an adsorbate by finite differences in our DFT code, 3 runs (191 atoms): 995 to 3,551 s each on 16 vCPUs (AMD EPYC, Intel Xeon)."]}